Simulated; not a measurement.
{"step": "Mo((CH3)3CN)2(N(CH3)2)2* + H* → Mo((CH3)3CN)2(N(CH3)2)* + HN(CH3)2*", "face": "hexagonal MoSi₂(10-11)", "about": "Part of a network of reactions for the thermal atomic layer deposition of MoSi2 on itself. The slab was cut from the crystal at rev-vdW-DF2's lattice (a = 4.612, c = 6.600 Å), and is 6.8 Å thick, with its lowest 45% of atoms held and Si outermost. In rev-vdW-DF2 it had the lowest surface energy, by only 0.7%, of 24 endings of 6 low-index faces that aren't polar, each in its smallest cell, at chemical potentials midway between those of the film's equilibria with its two neighbouring solids. In rev-vdW-DF2's tests of this slab with Cl, CO and an adatom, a finer k-mesh than the energies' moved an energy of adsorption by up to 0.02 eV (1.5%), a wider cell (where the site was the same) by 0.02 eV (1.3%), and more held layers by 0.03 eV (2.0%), where the percentages are of those energies' mean size. The solid MoSi2 of a cycle's reactions is the usual form, against which this one's static energy is +0.028 eV an atom in rev-vdW-DF2. The film is taken to be this form of the crystal, though it may grow in another, or be amorphous.", "method": "Plane-wave PAW DFT in our DFT code. rev-vdW-DF2 made the structures and vibrations, from starts that learned potentials proposed, and r²SCAN+rVV10, optB88-vdW and RPBE are single points on those structures. optB88-vdW is close kin to rev-vdW-DF2, so their agreement shows little, and RPBE has no dispersion, so it binds large fragments too weakly. A star marks what is adsorbed. Each fragment is alone in its cell on a clean face, where a film that grows is crowded and rough. Energies are electronic, with no zero-point energy unless they say so. The slab is Mo30Si70, with its lowest 45 atoms held, in a cell of 1.78 nm² by 25 Å, with a dipole correction. Its k-mesh is 2×2 shifted for structures and 2×2 shifted for energies, which are extrapolated from a Gaussian smearing of 0.2 eV. Each energy had a search for lower electronic states. rev-vdW-DF2's also tested for a magnet, and the other methods have spin only where it found one. Wavenumbers are with the slab held still, so by the reduced mass the stretch of a bond to one of its atoms is too low, by up to about half where that atom is much the lighter. Reactants and products are each at their lowest found, and apart, from runs that aren't among those timed here. For a metal complex that any cycle doses, a whole silane, H2, O2, O3 and N2O, that is only among the forms in which it lands from the gas. Atoms count as bonded within 1.22 times the sum of their covalent radii plus 0.1 Å, and hollows of different stacking aren't told apart.", "search": "The learned potential PET-MAD began 36 scans and 80 guesses with the bonds half made, and refined the lowest, which it also tried at 24 other places. Another learned potential climbed from 32 copies of the lowest tops. DFT tried 1 of the lowest paths, and a lower one may exist. Moves between sites and conformers are taken to be faster than the step. One calculator jumped between all these structures, which is the likely cause of any warning on its trajectory's energy.", "known_errors": ["Against 15 barriers of small molecules on Ru, Rh, Ir and NiAl, derived from measurements (three are those of functionals that match molecular beams, one of them RPBE), the mean absolute error was 0.41 eV (46% of the mean size) in rev-vdW-DF2, 0.50 (55%) in r²SCAN+rVV10, 0.35 (39%) in optB88-vdW and 0.16 (18%) in RPBE. On average rev-vdW-DF2 put the 7 from the gas 0.56 eV (77%) too low, the 5 splittings on the surface 0.29 eV (31%) too low and the 3 recombinations 0.28 eV (22%) too high. In rev-vdW-DF2, 29 differences between them of over 0.2 eV (0.87 on average) were 58% off, and 86% had the right sign. So rev-vdW-DF2 missed our pass mark (0.2 eV and 25%, with differences under 50% off and 85% right in sign). RPBE met it. Trends between faces are barely tested. No measured case had a halogen, a precursor or a large ligand, or was on Mo or a silicide.", "In all 26 whole reactions that were checked against tabulated enthalpies (of metal halides, carbonyls and RuO₄), all four methods put the way from the gaseous precursor to the film too far uphill, by a mean 1.6 to 1.9 eV a molecule (47% to 57% of the mean size). Their spread doesn't show this error, and how it's shared among the steps is unknown.", "A random 162 steps were searched again on PET-MAD alone, about three times as hard and from another seed. In rev-vdW-DF2 its top was over 0.1 eV lower (about 14% of a typical barrier) in 24, and that much higher in 11. Only 10 of the lower ones were converged saddles that lead to the products, and those were at most 0.5 eV lower.", "As a test of the program alone, VASP made r²SCAN+rVV10 single points on the same structures for 1099 steps of smaller fragments without spin. Its barriers differed from our DFT code's by a mean 0.004 eV (0.6% of their mean size), and by at most 0.03."], "outcome": "On the lowest proposed path DFT couldn't converge this step's saddle, so the barrier is only an estimate, which may be too high or too low. The top is no stationary point: DFT relaxed it with its reacting coordinates held where PET-MAD's path was highest, and with springs on any other bond within the adsorbate that was about to part. ", "reaction_energy_eV": {"rev-vdW-DF2": -1.45, "r²SCAN+rVV10": -1.52, "optB88-vdW": -1.35, "RPBE": -1.83, "range": "0.48 eV, 31% of their mean size (0.17 eV without RPBE)", "signs": "agree"}, "in_rev-vdW-DF2": {"apart": {"Mo((CH3)3CN)2(N(CH3)2)2*": "Mo to 1 Mo and 4 Si; N to 1 Si (×3)", "H*": "H to 1 Mo and 1 Si", "Mo((CH3)3CN)2(N(CH3)2)*": "Mo to 1 Mo and 4 Si; N to 1 Si (×2)", "HN(CH3)2*": "N to 1 Si"}, "at_the_top": {"bonds_to_the_slab_Å": {"Mo1–Si(s)": [2.49, 2.74, 2.8, 3.01, 3.11], "Mo1–Mo(s)": [3.16], "N15–Si(s)": [1.81, 1.91], "N29–Si(s)": [1.84], "N29–Mo(s)": [2.21], "H48–Si(s)": [1.86]}, "own_bonds_Å": {"C2–C6": 1.53, "C6–C7": 1.53, "C6–C11": 1.53, "Mo1–N15": 2.52, "C6–N15": 1.56, "C16–C20": 1.53, "C20–C21": 1.53, "C20–C25": 1.53, "Mo1–N29": 2.27, "C20–N29": 1.55, "Mo1–N34": 2.02, "C30–N34": 1.46, "N34–C35": 1.46, "Mo1–N43": 2.21, "C39–N43": 1.47, "N43–C44": 1.46}, "bader_charge_e": -2.18, "bader_charges_e": {"Mo1": 1.27, "C2": 0.03, "C6": 0.28, "C7": 0.0, "C11": 0.01, "N15": -1.72, "C16": -0.0, "C20": 0.3, "C21": 0.01, "C25": 0.02, "N29": -1.46, "C30": 0.31, "N34": -0.99, "C35": 0.31, "C39": 0.29, "N43": -1.0, "C44": 0.31}, "work_function_eV": {"clean": 5.08, "with_it": 3.79}, "d_band_centre_of_the_bonded_atoms_when_clean_eV": -0.1, "largest_move_of_a_slab_atom_Å": 0.46, "wavenumbers_cm-1": "1111i 64 74 84 92 108 118 124 139 145 148 154 161 172 179 184 186 195 204 206 213 224 225 233 243 254 258 269 276 284 292 297 318 327 334 346 391 402 409 418 435 452 470 496 504 509 521 534 576 630 728 748 811 816 825 889 896 900 905 907 918 923 926 997 997 1003 1008 1009 1014 1015 1039 1051 1086 1100 1110 1112 1127 1132 1182 1190 1195 1198 1203 1210 1331 1333 1344 1350 1365 1372 1375 1378 1394 1402 1404 1405 1408 1412 1413 1416 1417 1419 1423 1425 1430 1433 1437 1440 1443 1449 1457 1458 1464 1471 2868 2872 2882 2885 2908 2916 2917 2921 2923 2932 2946 2954 2963 2968 2978 2983 2989 2999 3010 3015 3015 3038 3050 3052 3064 3065 3076 3080 3100 3126"}}, "notes": ["Whatever has over nine atoms other than H is in a wider cell than the rest. Each energy is taken against its own cell's clean slab."], "run_times": ["a search for a fragment's poses with the learned potential PET-MAD (147 atoms): 3,302 s on 16 vCPUs (AMD EPYC).", "a search for a step's saddles with the learned potential PET-MAD (148 atoms): 7,416 s on 16 vCPUs (Intel Xeon).", "rev-vdW-DF2 search for a saddle and its ends in our DFT code, with the learned potential PET-MAD choosing the steps, 2 runs (148 atoms): 453 to 12,047 s each on 16 vCPUs (AMD EPYC, Intel Xeon).", "rev-vdW-DF2 relaxation of a slab in our DFT code (100 atoms): 159 s on 16 vCPUs (Intel Xeon).", "rev-vdW-DF2 single point on a slab in our DFT code, with a search for lower electronic states, 3 runs (100 to 148 atoms): 22 to 693 s each on 16 vCPUs (AMD EPYC, Intel Xeon).", "r²SCAN+rVV10 single point on a slab in our DFT code, with a search for lower electronic states, 2 runs (100 to 148 atoms): 117 to 380 s each on 16 vCPUs (AMD EPYC, Intel Xeon).", "optB88-vdW single point on a slab in our DFT code, with a search for lower electronic states, 2 runs (100 to 148 atoms): 34 to 55 s each on 16 vCPUs (AMD EPYC).", "RPBE single point on a slab in our DFT code, with a search for lower electronic states, 2 runs (100 to 148 atoms): 27 to 86 s each on 16 vCPUs (AMD EPYC, Intel Xeon).", "searches for saddles and their ends with a learned potential, and not DFT (148 atoms): 28 s on one shared H100.", "rev-vdW-DF2 force constants of an adsorbate by finite differences in our DFT code, 8 runs (148 atoms): 770 to 1,505 s each on 16 vCPUs (AMD EPYC, Intel Xeon)."]}